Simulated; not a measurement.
{"series": "XPS lines: Interstitial O inside the electrode, for amorphous HfO₂ between electrodes, by the electrode", "what_changes": "the electrode. The atom with the hole differs too, as each member says", "about": "These values are gathered from the members' own records, and the series may have further members that aren't given here. A pair of members is compared in the methods that have both. The methods disagree on it if two put it in opposite orders, each by more than any stated margin, and it's otherwise too close to tell if one is within that margin. Signs are counted likewise. A percentage is null where the mean size is within the margin. Agreement between methods doesn't show that they're right.", "quantities": [{"quantity": "the added atom's O 1s binding energy from the Fermi level, in eV", "methods_and_checks": ["XPS binding energies by ΔSCF in VASP 6.6.1, with plane waves to 420 eV and PAW potentials, in the meta-GGA r²SCAN, the meta-GGA LAK and the GGA PBEsol, each self-consistent. A binding energy is the total energy with one core electron taken from one atom, less the ground state's, with the atoms held. The valence electrons relax about the hole. The hole is spherical and has no spin, and the other core electrons are frozen, so there are no multiplets, spin–orbit splittings, satellites or widths. The structures were relaxed beforehand in our DFT code's r²SCAN. The runs have the one k-point (¼, ¼, 0), 0.2 eV of Gaussian smearing and no spin. The electron goes to the Fermi level, so the cell stays neutral. The hole's periodic images are removed by this study's own model of a Gaussian charge between grounded plates, with the oxide's calculated optical permittivity. The metal's electrons screen the hole, partly on its own atom, whose gain is counted in the bands within about 1 eV of the Fermi level. Holes are made only in the metal and within about 5.5 Å of it, since in so small a cell a further one and its images can pull the oxide's conduction band down to the Fermi level. The defect has the lowest form that a search found near its site, from starts that were built by rule or proposed by learned potentials. It's named as it was built, and its bonds show what it became. Only a few of the added and near atoms have a hole. Most near ones were picked for a bond to an added atom or for the largest change of their potential in our DFT code, so they aren't typical. The Fermi level sets its charge. Its own images are removed by that model too, with the static permittivity and a charge that is fitted to the far atoms' levels. Each binding energy is calculated as a difference from the same line in a gas, and put on an absolute scale by the measured O 1s at 539.9 eV in H₂O (as given in Huang, J. Chem. Theory Comput., 20, 7990, 2024). A shift uses no measured value. Against measurements, this study's HSE06 values (r²SCAN's at metals) were off on average by 0.32 eV (28.4%) in 55 shifts of atoms at interfaces or defects (with the right sign in 50 of the 51 of 0.3 eV or more), 0.33 eV (12.1%) in 16 shifts between layers (with the right sign in 16 of the 16 of 0.3 eV or more) and 0.42 eV (42% of a typical shift of 1 eV) in 38 lines counted from another element's or from a metal's Fermi level. Our marks are 25% with nine right signs in ten for each of the first two groups, and 0.5 eV for the third. By those, the first misses. Without GeO₂'s values, whose miss led us to change Ge's PAW file, the first group was 0.29 eV (26.6%) off, and the first misses. 49 more measured values have no calculated one. A measured peak's assignment to a bonding is itself often inferred, and some were measured on another shell, as Ga's and Ge's 3d. Of the shifts in the first two groups, O's 12 were 0.50 eV (32.1%) off. As a test of the frozen core, HSE06's shifts between gas molecules were set against all-electron ΔSCF in PySCF: O 1s was, on average over 15 shifts, 0.02 eV (1%) off. Each value is one atom's, in one small model, and atoms of one bonding differ by a few tenths of an eV in a glass. The core is frozen but for the hole."], "members": [{"member": "Pt(111): interstitial O, 2.9 Å into the electrode from the electrode's outer plane at interface 1: O214, added, with bonds to four Pt", "note": "With the defect, 6 bonds beyond the defect's own atoms have formed or broken, so the changes include a rearrangement of the stack.", "r²SCAN": 530.96, "LAK": 530.7, "PBEsol": 531.34}, {"member": "TaN(001) with 4.8 more O per nm²: interstitial O, 3.2 Å into the electrode from the electrode's outer plane at interface 1: O314, added, with bonds to four Ta", "note": "With the defect, 8 bonds beyond the defect's own atoms have formed or broken, so the changes include a rearrangement of the stack.", "r²SCAN": 531.46, "LAK": 531.34, "PBEsol": 531.72}, {"member": "TiN(001) with 5.2 more O per nm²: interstitial O, 2.3 Å into the electrode from the electrode's outer plane at interface 1: O302, added, with bonds to five Ti", "note": "With the defect, the added O302 has taken the site of N82, which has moved by 3.2 Å; 10 bonds beyond the defect's own atoms have formed or broken, so the changes include a rearrangement of the stack.", "r²SCAN": 530.9, "LAK": 530.9, "PBEsol": 530.96}, {"member": "TiN(001): interstitial O, 3.2 Å into the electrode from the electrode's outer plane at interface 1: O290, added, with bonds to four Ti", "r²SCAN": 530.49, "LAK": 530.31, "PBEsol": 530.73}, {"member": "Ti₃AlC(001): interstitial O, 4.0 Å into the electrode from the electrode's outer plane at interface 1: O286, added, with bonds to four Ti and one Al", "r²SCAN": 531.62, "LAK": 531.47, "PBEsol": 531.8}], "agreement": {"margin": 0.1, "all methods": {"on_each_member's_sign": {"agree": 5, "disagree": 0}, "on_each_pair's_order": {"agree": 8, "disagree": 1, "too_close_to_tell": 1}}, "LAK against r²SCAN": {"on_each_member's_sign": {"agree": 5, "disagree": 0}, "on_each_pair's_order": {"agree": 9, "disagree": 0, "too_close_to_tell": 1}, "mean_difference": -0.142, "mean_absolute_difference_as_percent_of_the_mean_size": 0.0, "mean_absolute_difference_in_changes_between_members_as_percent_of_their_mean_size": 20.6}, "PBEsol against r²SCAN": {"on_each_member's_sign": {"agree": 5, "disagree": 0}, "on_each_pair's_order": {"agree": 8, "disagree": 0, "too_close_to_tell": 2}, "mean_difference": 0.224, "mean_absolute_difference_as_percent_of_the_mean_size": 0.0, "mean_absolute_difference_in_changes_between_members_as_percent_of_their_mean_size": 25.5}}}, {"quantity": "the change that the defect makes in an atom's N 1s binding energy, in eV", "methods_and_checks": ["XPS binding energies by ΔSCF in VASP 6.6.1, with plane waves to 420 eV and PAW potentials, in the meta-GGA r²SCAN, the meta-GGA LAK and the GGA PBEsol, each self-consistent. A binding energy is the total energy with one core electron taken from one atom, less the ground state's, with the atoms held. The valence electrons relax about the hole. The hole is spherical and has no spin, and the other core electrons are frozen, so there are no multiplets, spin–orbit splittings, satellites or widths. The structures were relaxed beforehand in our DFT code's r²SCAN. The runs have the one k-point (¼, ¼, 0), 0.2 eV of Gaussian smearing and no spin. The electron goes to the Fermi level, so the cell stays neutral. The hole's periodic images are removed by this study's own model of a Gaussian charge between grounded plates, with the oxide's calculated optical permittivity. The metal's electrons screen the hole, partly on its own atom, whose gain is counted in the bands within about 1 eV of the Fermi level. Holes are made only in the metal and within about 5.5 Å of it, since in so small a cell a further one and its images can pull the oxide's conduction band down to the Fermi level. The defect has the lowest form that a search found near its site, from starts that were built by rule or proposed by learned potentials. It's named as it was built, and its bonds show what it became. Only a few of the added and near atoms have a hole. Most near ones were picked for a bond to an added atom or for the largest change of their potential in our DFT code, so they aren't typical. The Fermi level sets its charge. Its own images are removed by that model too, with the static permittivity and a charge that is fitted to the far atoms' levels. Each binding energy is calculated as a difference from the same line in a gas, and put on an absolute scale by the measured N 1s at 405.56 eV in NH₃ (as given in Huang, J. Chem. Theory Comput., 20, 7990, 2024). A shift uses no measured value. Against measurements, this study's HSE06 values (r²SCAN's at metals) were off on average by 0.32 eV (28.4%) in 55 shifts of atoms at interfaces or defects (with the right sign in 50 of the 51 of 0.3 eV or more), 0.33 eV (12.1%) in 16 shifts between layers (with the right sign in 16 of the 16 of 0.3 eV or more) and 0.42 eV (42% of a typical shift of 1 eV) in 38 lines counted from another element's or from a metal's Fermi level. Our marks are 25% with nine right signs in ten for each of the first two groups, and 0.5 eV for the third. By those, the first misses. Without GeO₂'s values, whose miss led us to change Ge's PAW file, the first group was 0.29 eV (26.6%) off, and the first misses. 49 more measured values have no calculated one. A measured peak's assignment to a bonding is itself often inferred, and some were measured on another shell, as Ga's and Ge's 3d. As a test of the frozen core, HSE06's shifts between gas molecules were set against all-electron ΔSCF in PySCF: N 1s was, on average over 5 shifts, 0.07 eV (2%) off. Each value is one atom's, in one small model, and atoms of one bonding differ by a few tenths of an eV in a glass. The core is frozen but for the hole."], "members": [{"member": "TaN(001) with 4.8 more O per nm²: interstitial O, 3.2 Å into the electrode from the electrode's outer plane at interface 1: N82, 2.3 Å from the defect's centre, with bonds to five Ta", "note": "With the defect, 8 bonds beyond the defect's own atoms have formed or broken, so the changes include a rearrangement of the stack.", "r²SCAN": -1.16, "LAK": -1.22, "PBEsol": -1.05}, {"member": "TiN(001) with 5.2 more O per nm²: interstitial O, 2.3 Å into the electrode from the electrode's outer plane at interface 1: N122, 2.7 Å from the defect's centre, with bonds to three Ti and one N", "note": "With the defect, the added O302 has taken the site of N82, which has moved by 3.2 Å; 10 bonds beyond the defect's own atoms have formed or broken, so the changes include a rearrangement of the stack.", "r²SCAN": 1.0, "LAK": 1.01, "PBEsol": 0.94}, {"member": "TiN(001): interstitial O, 3.2 Å into the electrode from the electrode's outer plane at interface 1: N70, 2.1 Å from the defect's centre, with bonds to six Ti", "r²SCAN": -0.78, "LAK": -0.83, "PBEsol": -0.72}], "agreement": {"margin": 0.1, "all methods": {"on_each_member's_sign": {"agree": 3, "disagree": 0}, "on_each_pair's_order": {"agree": 3, "disagree": 0}}, "LAK against r²SCAN": {"on_each_member's_sign": {"agree": 3, "disagree": 0}, "on_each_pair's_order": {"agree": 3, "disagree": 0}, "mean_difference": -0.0333, "mean_absolute_difference_as_percent_of_the_mean_size": 4.1, "mean_absolute_difference_in_changes_between_members_as_percent_of_their_mean_size": 3.2}, "PBEsol against r²SCAN": {"on_each_member's_sign": {"agree": 3, "disagree": 0}, "on_each_pair's_order": {"agree": 3, "disagree": 0}, "mean_difference": 0.0367, "mean_absolute_difference_as_percent_of_the_mean_size": 7.8, "mean_absolute_difference_in_changes_between_members_as_percent_of_their_mean_size": 7.9}}}, {"quantity": "the change that the defect makes in an atom's Ti 2p binding energy, in eV", "methods_and_checks": ["XPS binding energies by ΔSCF in VASP 6.6.1, with plane waves to 420 eV and PAW potentials, in the meta-GGA r²SCAN, the meta-GGA LAK and the GGA PBEsol, each self-consistent. A binding energy is the total energy with one core electron taken from one atom, less the ground state's, with the atoms held. The valence electrons relax about the hole. The hole is spherical and has no spin, and the other core electrons are frozen, so there are no multiplets, spin–orbit splittings, satellites or widths. The structures were relaxed beforehand in our DFT code's r²SCAN. The runs have the one k-point (¼, ¼, 0), 0.2 eV of Gaussian smearing and no spin. The electron goes to the Fermi level, so the cell stays neutral. The hole's periodic images are removed by this study's own model of a Gaussian charge between grounded plates, with the oxide's calculated optical permittivity. The metal's electrons screen the hole, partly on its own atom, whose gain is counted in the bands within about 1 eV of the Fermi level. Holes are made only in the metal and within about 5.5 Å of it, since in so small a cell a further one and its images can pull the oxide's conduction band down to the Fermi level. The defect has the lowest form that a search found near its site, from starts that were built by rule or proposed by learned potentials. It's named as it was built, and its bonds show what it became. Only a few of the added and near atoms have a hole. Most near ones were picked for a bond to an added atom or for the largest change of their potential in our DFT code, so they aren't typical. The Fermi level sets its charge. Its own images are removed by that model too, with the static permittivity and a charge that is fitted to the far atoms' levels. Each binding energy is calculated as a difference from the same line in a gas, and put on an absolute scale by the measured Ti 2p₃/₂ at 465.4 eV in TiCl₄ (as given in Kahk, Faraday Discuss., 236, 364, 2022). A shift uses no measured value. Against measurements, this study's HSE06 values (r²SCAN's at metals) were off on average by 0.32 eV (28.4%) in 55 shifts of atoms at interfaces or defects (with the right sign in 50 of the 51 of 0.3 eV or more), 0.33 eV (12.1%) in 16 shifts between layers (with the right sign in 16 of the 16 of 0.3 eV or more) and 0.42 eV (42% of a typical shift of 1 eV) in 38 lines counted from another element's or from a metal's Fermi level. Our marks are 25% with nine right signs in ten for each of the first two groups, and 0.5 eV for the third. By those, the first misses. Without GeO₂'s values, whose miss led us to change Ge's PAW file, the first group was 0.29 eV (26.6%) off, and the first misses. 49 more measured values have no calculated one. A measured peak's assignment to a bonding is itself often inferred, and some were measured on another shell, as Ga's and Ge's 3d. As a test of the frozen core, HSE06's shifts between gas molecules were set against all-electron ΔSCF in PySCF: Ti 2p was, in one shift, 0.29 eV (7%) too large. Each value is one atom's, in one small model, and atoms of one bonding differ by a few tenths of an eV in a glass. The core is frozen but for the hole."], "members": [{"member": "TiN(001) with 5.2 more O per nm²: interstitial O, 2.3 Å into the electrode from the electrode's outer plane at interface 1: Ti86, bonded to the added O, with bonds to five N and one O", "note": "With the defect, the added O302 has taken the site of N82, which has moved by 3.2 Å; 10 bonds beyond the defect's own atoms have formed or broken, so the changes include a rearrangement of the stack.", "r²SCAN": 0.09, "LAK": 0.08, "PBEsol": 0.09}, {"member": "TiN(001): interstitial O, 3.2 Å into the electrode from the electrode's outer plane at interface 1: Ti86, bonded to the added O, with bonds to six N and one O", "r²SCAN": 0.26, "LAK": 0.25, "PBEsol": 0.27}, {"member": "Ti₃AlC(001): interstitial O, 4.0 Å into the electrode from the electrode's outer plane at interface 1: Ti39, bonded to the added O, with bonds to two Al, two C and one O", "r²SCAN": 0.22, "LAK": 0.21, "PBEsol": 0.21}], "agreement": {"margin": 0.1, "all methods": {"on_each_member's_sign": {"agree": 2, "disagree": 0, "too_close_to_tell": 1}, "on_each_pair's_order": {"agree": 2, "disagree": 0, "too_close_to_tell": 1}}, "LAK against r²SCAN": {"on_each_member's_sign": {"agree": 2, "disagree": 0, "too_close_to_tell": 1}, "on_each_pair's_order": {"agree": 2, "disagree": 0, "too_close_to_tell": 1}, "mean_difference": -0.01, "mean_absolute_difference_as_percent_of_the_mean_size": 5.3, "mean_absolute_difference_in_changes_between_members_as_percent_of_their_mean_size": 0.0}, "PBEsol against r²SCAN": {"on_each_member's_sign": {"agree": 2, "disagree": 0, "too_close_to_tell": 1}, "on_each_pair's_order": {"agree": 2, "disagree": 0, "too_close_to_tell": 1}, "mean_difference": 0.0, "mean_absolute_difference_as_percent_of_the_mean_size": 3.5, "mean_absolute_difference_in_changes_between_members_as_percent_of_their_mean_size": 11.8}}}]}